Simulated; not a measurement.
{"formula": "Mn(CO3)2", "space_group": "P2_1/c", "property": "magnetic ground state among collinear orders", "method": {"name": "r²SCAN+U (U = 1.7 eV on Mn)", "program": "dft", "known_error": "On oxides and halides with a U in our tests, it told rightly whether a magnet has a net moment or is an antiferromagnet in 158 of 184, missed measured ordered moments by 0.3 μB on average, and gave an order to 10 of 11 that really have none. Its competing phases and elements may have used one too. Put on one zero, their energies agreed within 0.13 meV per atom in nine of ten, but about one magnetic run in fifty ended in another state."}, "notes": ["The moments are spins alone, and a site's is that within a sphere whose radius is about 0.4 of its atom's shortest bond.", "In our tests on oxides, the gap in r²SCAN with a U missed measured ones by 0.5 eV on average, and was about as often too wide as too narrow."], "caution": "Some of these results are doubtful; see the notes after them.", "structure": {"cell": {"a": 4.507, "b": 5.295, "c": 8.779, "beta": 120.33}, "sites": [["Mn", "2a", 0, 0, 0], ["C", "4e", 0.3509, 0.2444, 0.3473], ["O", "4e", 0.0764, 0.2696, 0.3541], ["O", "4e", 0.354, 0.7096, 0.5161], ["O", "4e", 0.3409, 0.1628, 0.208]], "relaxed_in": "r²SCAN+U (U = 1.7 eV on Mn)", "starting_structure": "a calculated one from the Open Quantum Materials Database"}, "values": {"magnetic_order": "ferromagnetic", "kind_of_order_is_decided_in_this_method": true, "net_moment_μB_per_formula_unit": 3.0, "magnetisation_T": 0.39, "site_moments_μB": {"Mn": 2.7}, "list_of_orders": [{"order": "parallel spins", "energy_meV_per_magnetic_atom": 0}, {"order": "spins opposed in none of the Mn–Mn pairs at 4.51 Å, half at 5.13 Å and all at 5.30 Å", "energy_meV_per_magnetic_atom": 0.9}, {"order": "spins opposed in none of the Mn–Mn pairs at 4.51 Å, half at 5.13 Å and none at 5.30 Å", "energy_meV_per_magnetic_atom": 1.1}, {"order": "spins opposed in none of the Mn–Mn pairs at 4.51 Å, all at 5.13 Å and none at 5.30 Å", "energy_meV_per_magnetic_atom": 2.1}, {"order": "spins opposed in all of the Mn–Mn pairs at 4.51 Å, all at 5.13 Å and none at 5.30 Å", "energy_meV_per_magnetic_atom": 4.8}]}, "ground_state": {"method": "r²SCAN+U", "program": "dft", "energy_above_hull_meV_per_atom": 50}, "notes_on_the_results": {"notes": ["By their coarse meshes of k-points, the list's energies can be several meV off.", "This is the lowest state found from nine collinear starts. The list's distances and energies, per Mn, are from rougher runs with fewer k-points, on the structure relaxed from parallel spins. With the two compared states relaxed and with the full k-points, the best other state of short period (spins opposed in none of the pairs at 4.51 Å, all at 5.13 Å and none at 5.30 Å) lies 1.7 meV per Mn higher. An order that turns over less often, as with two layers up and two down, or unevenly, as with one spin in four, lies closer to parallel spins, at +0.9 meV per Mn with the full k-points, but isn't counted as the best other state. At least one more order whose period is longer than the shortest in its direction lies closer too, and isn't counted either. The list leaves out further states, from +6.8 up."]}}